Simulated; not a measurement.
{"formula": "ZnO", "space_group": "Fm-3m", "property": "dielectric response", "method": {"name": "r²SCAN perturbation theory, at 0 K", "program": "dft", "known_error": "In our tests against measurements, in r²SCAN, electronic permittivities of main-group and closed-shell compounds were typically 4% too high (65 crystals), and static ones from 20 to 40 were 16% off (20, mostly measured at room temperature)."}, "notes": ["The indices and the reflectance, at normal incidence, hold well below the gap and above the vibrations, and the polarisability is by Clausius and Mossotti's relation.", "The listed frequencies are harmonic, at Γ and transverse, with each degenerate set given once. Stability away from Γ wasn't calculated.", "The remaining notes are on the crystal's structure and ground state.", "A real form can lie above another if it is made at high pressure or temperature. DFT can also misrank two forms, as r²SCAN puts rutile above anatase, and hcp Co above bcc.", "The gap of an oxide of Zn, Cd, In or tetravalent Sn in r²SCAN is often half the real one."], "caution": "The crystal's structure or ground state is in some doubt; see the notes after the results.", "structure": {"cell": {"a": 4.267}, "sites": [["Zn", "4a", 0, 0, 0], ["O", "4b", 0.5, 0.5, 0.5]], "relaxed_in": "r²SCAN", "starting_structure": "a calculated one from the Materials Project"}, "values": {"static_permittivity": 24.4, "electronic_permittivity": 4.76, "ionic_permittivity": 19.7, "refractive_index": 2.18, "principal_refractive_indices": [2.183, 2.183, 2.183], "birefringence": 0.0, "reflectance_below_the_gap": 0.138, "electronic_polarisability_Å3_per_formula_unit": 2.58, "static_permittivity_tensor": [[24.4, 0, 0], [0, 24.4, 0], [0, 0, 24.4]], "electronic_permittivity_tensor": [[4.76, 0, 0], [0, 4.76, 0], [0, 0, 4.76]], "born_charges_e": [{"site": "Zn", "mean": 2.4}, {"site": "O", "mean": -2.4}], "infrared_active_frequencies_cm-1": [240], "permittivity_that_each_adds": [19.7], "other_optical_frequencies_cm-1": [], "highest_polar_longitudinal_frequency_cm-1": 544}, "measured": ["Measured on ZnO (wurtzite, P63mc): electronic permittivity 3.75.", "Measured on ZnO (P63mc): electronic permittivity 3.7 (optical frequencies).", "Measured on ZnO (wurtzite, P63mc): electronic permittivity 3.7 (298 K).", "Measured on ZnO (P63mc): highest zone-centre phonon 551.7 cm⁻¹ (single crystal, 10 K, inelastic neutron scattering).", "Measured on ZnO (P63mc): highest zone-centre phonon 552 cm⁻¹ (the silent B1 mode, at 10 K, by inelastic neutron scattering, on a single crystal).", "Measured on ZnO (wurtzite, P63mc): refractive index 2.008 (one of two listed values).", "Measured on ZnO (zincite, P63mc): refractive index 2.013 (at 589 nm).", "Measured on ZnO (P63mc): refractive index 2.01 (at 633 nm).", "Measured on ZnO (zincite, P63mc): size of the birefringence 0.016 (at 589 nm, natural crystal, 99.63% ZnO).", "Measured on ZnO (hexagonal, P63mc): size of the birefringence 0.016 (at 589 nm).", "Measured on ZnO (P63mc): static permittivity 8.84 (compressional-mode transducer orientation).", "Measured on ZnO (P63mc): static permittivity 8.8 (298 K).", "Measured on ZnO (wurtzite, P63mc): static permittivity 8.5 (298 K).", "Measured on ZnO (wurtzite, P63mc): zone-centre LO phonon 574 cm⁻¹ (A1, bulk, Raman).", "Measured on ZnO (wurtzite, P63mc): zone-centre LO phonon 574 cm⁻¹ (A1, bulk sample, Raman spectroscopy).", "Measured on ZnO (wurtzite, P63mc): zone-centre LO phonon 579 cm⁻¹ (A1, Raman)."], "ground_state": {"method": "r²SCAN", "program": "dft", "energy_above_hull_meV_per_atom": 103, "magnetic_order": "none"}, "notes_on_the_results": {"notes": ["The ions' part of the static permittivity comes from the vibration at 240 cm⁻¹, whose kinetic energy is 80% O and 20% Zn.", "The structure's symmetry forbids piezoelectricity.", "The remaining notes are on the crystal's structure and ground state.", "The crystal lies 103 meV per atom above another structure of this formula, a measured one (COD 2300450) in space group P6_3mc."]}, "run_times": {"this_property": ["r²SCAN DFPT Γ-point phonons, permittivity and Born charges with their ground state (2 atoms, 432 k-points, 864-point k-mesh for the field's response in a reduced basis): 34 s on 4 vCPUs (AMD EPYC)."]}}